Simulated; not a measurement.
{"formula": "Lu2Ti4O11", "space_group": "C2/c", "property": "point defect", "of": {"defect": "Mg on Lu's site"}, "method": {"name": "r²SCAN supercell at one k-point, searched from several starting structures in PBEsol, relaxed in VASP, given its energies by single points in our DFT code, corrected for its size, and set against HSE06's band edges", "program": "VASP 6.6.1 for the supercells' structures, with our DFT code for their energies, our DFT code for the band edges and the permittivity, and pydefect 0.10.1 for the correction", "known_error": "Twenty-four acceptors' levels were 0.26 eV from measured ones on average, and mostly too deep; formation energies were 0.5 eV off for Schottky and Frenkel pairs, nearly all in halides, and a like calculation of neutral oxygen vacancies was 0.8 eV off. All those tests but the oxygen vacancies' had VASP's energies for the supercells, and not our DFT code's. The cells weren't relaxed again in our DFT code, which would usually change the energies only slightly."}, "notes": ["Charges from +3 to −1 were calculated, in a supercell of 102 atoms whose images lie 10.0 Å apart. There, at one mean-value k-point, away from Γ, VASP relaxed 15 defect structures with PBEsol, and then, with r²SCAN, the best at each charge that the defect held. A relaxation stops, often at its first step in the second functional, once it is predicted to gain under 4 meV more in the first or 8 meV in the second, and that gain is counted. One that runs out of steps may have up to 50 meV left. The size correction (after Kumagai and Oba) uses a static permittivity of 18 to 47 by axis.", "This Mg has no valence electron left to give once the defect's charge is −1, so at +1 the further holes are on the host's atoms. Only the nearest neighbours are listed, so longer bonds may be left out. In such a compound of Ti, HSE06's gap may be too wide as well as too narrow, and the levels' depths err with it. The edges' error also passes into the formation energies of charged states, and of those with a shallow or localised carrier.", "The remaining notes are on the crystal's structure and ground state.", "In a wide-gap oxide of Ti, V, Nb, Ta, Mo or W, the gap in r²SCAN is typically 0 to 15% below the measured edge of absorption, by our tests."], "values": {"host_band_gap_eV": 4.81, "stable_charges": null, "transition_levels": [{"charges": "+1/-1", "above_valence_band_eV": null, "below_conduction_band_eV": null}], "formation_energy_with_fermi_level_at_valence_band_top_eV": {"+1": null, "-1": 3.27}, "formation_energy_with_fermi_level_in_mid_gap_eV": 0.87, "growth_for_these_energies": {"favours_the_defect": "most", "chemical_potentials_from_elements_at_0_K_eV": {"Mg": -5.14, "Lu": -8.26}, "in_equilibrium_with": ["O₂ gas at 1000 K and 1 bar", "solid TiO₂ from the Materials Project", "solid Lu₂Ti₂O₇ (structure by analogy)", "solid MgTi₂O₅ from the Materials Project"]}}, "structure": {"cell": {"a": 13.235, "b": 4.991, "c": 12.79, "beta": 111.08}, "sites": [["Lu", "8f", 0.1883, -0.0021, 0.1156], ["Ti", "8f", 0.0319, 0.4815, 0.4031], ["Ti", "8f", 0.1118, 0.0161, 0.8236], ["O", "4e", 0, 0.6819, 0.25], ["O", "8f", 0.0427, 0.1607, 0.1681], ["O", "8f", 0.0763, 0.3504, 0.5551], ["O", "8f", 0.1275, 0.2024, 0.9545], ["O", "8f", 0.1641, 0.3103, 0.39], ["O", "8f", 0.2202, 0.1539, 0.7885]], "relaxed_in": "r²SCAN", "starting_structure": "a guess, made by putting other elements into another crystal's structure, and relaxing or resizing it with learned potentials"}, "ground_state": {"method": "r²SCAN", "program": "our DFT code", "energy_above_hull_meV_per_atom": 5, "magnetic_order": "none"}, "notes_on_the_results": {"notes": ["Aligned by the mean electrostatic potential, HSE06's valence-band top lies 0.70 eV below r²SCAN's, and its conduction-band bottom 0.59 eV above r²SCAN's, whose gap is 3.51 eV with the supercell's settings. Unless it is said below, a deep level stays put while those edges move, so its depth changes by that edge's shift.", "The formation energies and levels are from single points in our DFT code with r²SCAN, at the same k-point, on the structures that VASP relaxed: the perfect cell's and the defect's at charges of +2, +1, 0 and −1, and also as the trapped hole distorts it. The elements' energies are our DFT code's too, as the chemical potentials are. The structures, the spins, the orbitals that decide which states count and the relaxation that follows a capture are VASP's. So are r²SCAN's own gap and band edges above.", "At a charge of −1, it has 6 O at 2.12 to 2.49 Å, where Lu had 6 O at 2.18 to 2.40 Å. At a charge of +1, it has 5 O at 2.00 to 2.23 Å, where Lu had 6 O at 2.18 to 2.40 Å (of which 1 O is now 2.61 Å away), and lies 0.3 Å off the site, and one O atom has moved 1.0 Å off its site, and two O have formed a bond of 1.50 Å.", "These energies put the crystal 5 meV per atom above its competing phases of other formulas, which is within the functional's error, so it is taken as level with them, which narrows the chemical potentials' range or fixes them.", "The following capture's numbers are only for information, and aren't settled, since one of its two states is never stable. At a charge of 0 the defect can capture an electron from the conduction-band bottom, which frees 3.85 eV. The atoms then move, by 2.4 amu^½ Å in mass-weighted distance, and give 1.21 eV to phonons, so the emission peaks at 2.64 eV. Of that relaxation, 0.28 eV is the correction for the cell's size, mostly for the ions' polarisation beyond it. The motion and its forces are only those within the cell. By the forces that set off that motion, the phonons' mean energy is 62 meV, and so the Huang–Rhys factor is 19. That makes the band 0.64 eV wide at half its height in the cold, and 0.71 eV at 300 K. The two states' parabolas cross 1.4 eV up, which is the classical barrier to capture without light. Any error in HSE06's gap passes into these energies. This capture is at the level (0/−1), 0.96 eV above the valence-band top and 3.85 eV below the conduction-band bottom. That isn't among the levels above, since the state at a charge of 0 misses being stable by 0.01 eV where it comes nearest. In that state the hole traps itself. 73% of its orbital is on one O. The O's 2 bonds to Ti, of 1.85 to 1.97 Å, lengthen by 0.18 Å, and its bond to Mg, of 2.12 Å, hardly changes. Stiff modes rule the phonons' mean energy, so the Huang–Rhys factor is a lower bound. The electron is taken from its band's edge, though by this method it first traps itself in this crystal, by 0.57 eV, which would lower the zero-phonon line by as much. In our tests in GaN, this method's emission peaks were 0.15 to 0.9 eV too low.", "A state at a charge of +2 isn't counted, since this method can't put a further, loosely held hole on the same footing as the trapped first one.", "With the Fermi level at the valence-band top, the formation energy is 2.32 eV at a charge of 0. By these runs that charge is never stable.", "O₂ is taken as no richer than at 1000 K and 1 bar, and all else is at 0 K. With the Fermi level less than 1.53 eV below the conduction-band bottom its energy is below zero, so it would form until it had pushed the Fermi level back.", "With two or more holes, this defect may have a lower structure than the search found, since two O atoms can then bond, and not every pair was tried. So the values that this is likeliest to change aren't given, and the others are for the structures that were found."]}, "run_times": {"this_property": ["Our DFT code, r²SCAN single point (34 atoms, 30 k-points): 36 s on 4 vCPUs (Intel Xeon).", "Our DFT code, HSE06 single point with band energies (34 atoms, 25 k-points, bands at 5 k-points): 3.6 min on 16 vCPUs (AMD EPYC).", "Our DFT code, r²SCAN single point with band energies (34 atoms, 54 k-points, bands at 4 k-points): 7 s on 16 vCPUs (AMD EPYC).", "Our DFT code, r²SCAN DFPT Γ-point phonons, permittivity and Born charges with their ground state (34 atoms, 30 k-points, further k-points of its own for the field's response): 2.1 min on 16 vCPUs (AMD EPYC).", "pydefect, finite-size charge corrections, 25 runs: 2 to 5 s each on 4 vCPUs, summing to 68 s.", "Our DFT code, r²SCAN single point, 6 runs (102 atoms, 1 k-point): from 50 s to 4.8 min (spin-polarised) on 4 vCPUs (Intel Xeon), summing to 14 min.", "Our DFT code, r²SCAN single point with band energies (34 atoms, 54 k-points, bands at 13 k-points): 84 s on 4 vCPUs (Intel Xeon).", "Its runs, timed or not, include those on the perfect crystal, and any on an element, but not those behind its hull of competing phases."]}}